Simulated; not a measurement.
{"formula": "BaCuNpSe3", "space_group": "P2_1/m", "property": "relaxed structure and formation energy", "method": {"name": "r²SCAN+rVV10", "program": "dft", "known_error": "On compounds of Pa to Cm in our tests, with or without rVV10, it missed over 50 measured formation enthalpies by 0.07 to 0.08 eV per atom and 147 volumes by 2.2% on average."}, "notes": ["A learned potential took the relaxation's first steps, and DFT finished it. No distortion of lower symmetry was looked for, except any that an order of spins or orbitals brings, so the crystal may be unstable against one.", "The values with spin–orbit coupling rest on a further run, with no atom moved and the spins started along c. All the others leave it out. With Pa to Cm we haven't tested the coupling's effect on the formation energy against measurement, and it can differ much between functionals and between programs.", "The hull is built from a list of measured and predicted phases of these elements, in the same method. Most of those were relaxed by a learned potential and then loosely by DFT, which in a few left the potential's cell as it was.", "In our tests the cohesive energies of 22 transition metals missed by 0.4 eV per atom on average, and a compound carries its elements' errors in proportion.", "In our tests the cohesive energies of Th to Cm missed by up to 1 eV per atom.", "A label such as Se1 counts that element's sites, in the structure's order.", "The formation energy is relative to bcc Ba, fcc Cu, α-Np and trigonal Se.", "Our list of phases has no other structure of this formula, so none was compared.", "A partly filled 5f shell has several states in r²SCAN, and a calculation can end in one that is up to 0.1 eV per atom above the lowest, with another gap and another ranking of the magnetic orders.", "The moments on neptunium are the spins alone, without the orbital moment, which opposes the spin and is usually as large or larger. The real moments on neptunium, and their order, may be quite different, or they may vanish.", "Neptunium has no stable isotope, so this crystal is radioactive.", "With spin–orbit coupling a gap in r²SCAN+rVV10 is usually too narrow, so it needn't be nearer the real one than the gap without.", "r²SCAN+rVV10 can choose the wrong magnetic order, or give one to a crystal that really has none."], "caution": "Some of these results are doubtful; see the notes after them.", "values": {"formation_energy_eV_per_atom": -1.695, "energy_above_hull_meV_per_atom": 0, "cohesive_energy_eV_per_atom": 4.93, "band_gap_eV": 0.27, "gap_is_direct": false, "least_direct_gap_eV": 0.42, "density_g_per_cm3": 7.04, "volume_Å3_per_atom": 26.53, "magnetic_order": "ferromagnetic", "kind_of_order_is_decided_in_this_method": false, "net_moment_μB_per_formula_unit": 4.0, "formation_energy_with_spin_orbit_eV_per_atom": -1.66, "band_gap_with_spin_orbit_eV": 0.0, "dimensions_of_bonding": 3, "is_polar": false, "nearest_neighbours_Å": {"Cu–Se": 2.46, "Np–Se": 2.88, "Ba–Se": 3.24}, "neighbours": {"Ba": "8 Se (2 at 3.24, 4 at 3.32 and 2 at 3.76 Å) and 2 Cu at 3.73 and 3.75 Å [1 more Se at 4.50 Å]", "Cu": "4 Se (2 at 2.46, 1 at 2.52 and 1 at 2.55 Å) [CuSe₄ tetrahedron]", "Np": "6 Se (2 at 2.88 and 4 at 2.94 Å) [NpSe₆ octahedron]", "Se1": "2 Cu at 2.52 and 2.55 Å (113° apart), 2 Np at 2.88 Å and 2 Ba at 3.24 Å", "Se2": "1 Cu at 2.46 Å, 2 Np at 2.94 Å and 3 Ba (2 at 3.32 and 1 at 3.76 Å)"}, "shortest_distances_of_other_pairs_Å": {"Cu–Np": 3.45}, "lowest_mixture_of_other_formulas": [{"formula": "Ba2Cu2NpSe5", "space_group": "C2/m", "share_of_atoms": 0.556, "formation_energy_eV_per_atom": -1.583, "structure_is_by_analogy": true}, {"formula": "Np2Se3", "space_group": "Pnma", "share_of_atoms": 0.278, "formation_energy_eV_per_atom": -1.866, "structure_is_by_analogy": true}, {"formula": "BaSe", "space_group": "Fm-3m", "share_of_atoms": 0.111, "formation_energy_eV_per_atom": -2.395, "structure_is_from": "the Materials Project"}, {"formula": "Cu", "share_of_atoms": 0.056}], "energy_above_that_mixture_meV_per_atom": -31}, "structure": {"cell": {"a": 4.215, "b": 10.856, "c": 7.27, "beta": 106.87}, "sites": [["Ba", "2e", 0.2534, 0.25, 0.5096], ["Cu", "2e", 0.5263, 0.25, 0.0656], ["Np", "2a", 0, 0, 0], ["Se", "2e", 0.9296, 0.25, 0.8633], ["Se", "4f", 0.3632, 0.5677, 0.7252]], "relaxed_in": "r²SCAN+rVV10", "before_relaxation": {"source": "a calculated one from the Open Quantum Materials Database", "space_group": "P2_1/m", "cell": {"a": 4.203, "b": 10.745, "c": 7.373, "beta": 106.48}, "sites": [["Ba", "2e", 0.2499, 0.25, 0.5087], ["Cu", "2e", 0.5335, 0.25, 0.0649], ["Np", "2a", 0, 0, 0], ["Se", "2e", 0.9315, 0.25, 0.865], ["Se", "4f", 0.3674, 0.5643, 0.7309]]}}, "notes_on_the_results": {"notes": ["The crystal's structure is within 0.1 Å of space group Cmcm.", "Through its 8 Se, Ba shares faces with 2 Ba, edges with 4 Ba, 3 Cu and 6 Np, and corners with 4 Cu and 4 Np. Through its 4 Se, Cu shares edges with 3 Ba and 4 Np, and corners with 4 Ba and 2 Cu (Cu–Se–Cu 113°). Through its 6 Se, Np shares edges with 6 Ba, 4 Cu and 2 Np, and corners with 4 Ba and 2 Np (Np–Se–Np 141°).", "The relaxed crystal is itself among the listed phases, one from OQMD.", "The magnetic order is undecided, since the lowest states are too close to rank with confidence.", "The gap depends on the order: in r²SCAN+rVV10 and on the same k-points, another state, with opposed spins and no net moment, has a gap that is 0.19 eV wider.", "The band gap is indirect, from Γ to the zone-boundary point k = (0, 0, 0.5). Both edges of the gap belong to the majority spin. The least direct gap within one spin lies at the zone-boundary point k = (0, 0, 0.5). r²SCAN puts the filled 5f levels of neptunium too high and the empty ones too low, so the real gap may be much wider than r²SCAN's. Here k is in the reciprocal axes of the conventional cell.", "With spin–orbit coupling any gap is at most 0.03 eV."]}, "run_times": {"relaxation_and_ground_state": ["The learned potential PET-OMat, first guess at the structure, which DFT may not use (12 atoms): 8 s on 4 vCPUs (Intel Xeon).", "r²SCAN+rVV10 single point (12 atoms, 40 k-points, spin-polarised): 27 min on 4 vCPUs (Intel Xeon).", "r²SCAN+rVV10 single point, 18 runs (spin-polarised): from 54 s (24 atoms, 36 k-points, light settings) to 12 min (12 atoms, 128 k-points) on 16 vCPUs, summing to 34 min.", "r²SCAN+rVV10 relaxation, with its SCF unconverged, 5 runs (spin-polarised): from 3.7 min (12 atoms, 56 k-points, 2 steps) to 12 min (24 atoms, 60 k-points) on 16 vCPUs (Intel Xeon), summing to 38 min.", "r²SCAN+rVV10 relaxation, 2 runs (12 atoms, spin-polarised): 11 min (120 k-points, 2 steps) and 33 min (56 k-points, 12 steps) on 16 vCPUs (Intel Xeon).", "r²SCAN+rVV10 relaxation, 3 runs (spin-polarised): from 11 min (12 atoms, 128 k-points, 2 steps) to 16 min (24 atoms, 60 k-points, 2 steps) on 32 vCPUs (Intel Xeon), summing to 39 min.", "r²SCAN+rVV10 single point with band energies, 3 runs (12 atoms, spin-polarised): from 4.4 min (40 k-points, bands at 16 k-points) to 8.7 min (120 k-points, bands at 10 k-points) on 16 vCPUs (Intel Xeon), summing to 19 min.", "r²SCAN+rVV10+SOC single point with band energies (12 atoms, 40 k-points, bands at 16 k-points): 23 min on 16 vCPUs (Intel Xeon).", "Together these used 65 vCPU-hours."]}}